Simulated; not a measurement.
{"formula": "Cd3SeS2", "space_group": "Fdd2", "property": "piezoelectric response", "method": {"name": "r²SCAN+rVV10, from the Berry phases and stresses of strained cells, the Born charges and the vibrations at Γ, at 0 K, with the response to a field in r²SCAN", "program": "dft", "known_error": "In our tests of r²SCAN on three crystals like wurtzite, d₃₃ was 2 to 20% from the measured one, and a soft crystal's coefficients, or those whose electrons' and atoms' parts largely cancel, can be much further off."}, "notes": ["The coefficients are the independent ones of one domain, in Voigt's notation, with x along a and y in the plane of a and b. e is for a held strain, and d for a free crystal. Both change sign in the inverted crystal.", "The remaining notes are on the crystal's structure and ground state.", "The gap in r²SCAN+rVV10 is typically 20 to 30% too narrow, by our tests."], "structure": {"cell": {"a": 8.391, "b": 25.18, "c": 11.857}, "sites": [["Cd", "16b", 0.0003, 0.2462, 0], ["Cd", "16b", 0.007, 0.0815, 0.5045], ["Cd", "16b", 0.0073, 0.4174, 0.5066], ["Se", "16b", 0.0007, 0.3317, 0.1283], ["S", "8a", 0, 0, 0.1292], ["S", "8a", 0, 0, 0.6293], ["S", "16b", 0.0004, 0.1656, 0.1284]], "relaxed_in": "r²SCAN+rVV10", "starting_structure": "a calculated one from the Alexandria database"}, "values": {"largest_longitudinal_e_C_per_m2": 0.34, "largest_longitudinal_d_pC_per_N": 7.3, "largest_shear_d_pC_per_N": 12.7, "size_of_hydrostatic_d_pC_per_N": 0.0, "largest_longitudinal_g_mV_m_per_N": 85.3, "largest_thickness_coupling_k2_percent": 1.6, "largest_shear_thickness_coupling_k2_percent": 4.4, "largest_clamped_film_e31f_C_per_m2": 0.34, "largest_harvesting_figure_GPa": 1.4, "e_C_per_m2": {"e15": -0.3, "e24": 0.3, "e31": -0.29, "e32": 0.3, "e33": 0.0}, "d_pC_per_N": {"d15": -12.7, "d24": 12.7, "d31": -6.3, "d32": 6.3, "d33": 0.0}, "elastic_constants_GPa": {"C11": 86.0, "C12": 39.4, "C13": 54.5, "C22": 86.2, "C23": 54.5, "C33": 70.8, "C44": 23.5, "C55": 23.5, "C66": 8.3}}, "ground_state": {"method": "r²SCAN+rVV10", "program": "dft", "energy_above_hull_meV_per_atom": 5, "magnetic_order": "none"}, "notes_on_the_results": {"notes": ["The longitudinal e is largest in size along (x, y, z) = (0.00, 0.82, 0.58), at +0.34 C/m². Of that, −0.71 comes from the electrons with the atoms held, and +1.05 from the atoms' shifts.", "A plate's most nearly longitudinal thickness vibration has a coupling k² of up to 1.6%, with the plate's normal along (x, y, z) = (0.00, 0.82, 0.58). Along it, the static permittivity with the cell held is 9.3, and the stiffness against stretching is 91 GPa. A shear thickness vibration's k² is up to 4.4%, with the normal along a. Its motion is along (x, y, z) = (0.00, 0.00, 1.00), with an e of 0.30 C/m² in size and a stiffness at zero field of 23.5 GPa. The static permittivity along that normal is 9.3.", "In a film that its substrate holds in the plane, the transverse coefficient e₃₁,f, which is the charge on its faces for a stretch in the plane, is up to 0.34 C/m² in size, with the film's normal along (x, y, z) = (0.81, 0.00, 0.58). With that normal, e₃₁,f is +0.34 C/m² for any stretch in the plane. Of the +0.34, −0.70 comes from the electrons with the atoms held, and +1.04 from the atoms' shifts. The harvesting figure e₃₁,f²/ε is up to 1.4 GPa, with the normal along (x, y, z) = (0.81, 0.00, 0.58), where the film's relative permittivity is 9.4.", "In size, the largest longitudinal d is 7.3 pC/N, along (x, y, z) = (0.82, 0.00, 0.58). The largest voltage coefficient g of a plate with electrodes on its faces, which is d over the free crystal's permittivity, both along its normal, is 85.3 mV m/N, along (x, y, z) = (0.82, 0.00, 0.58). The largest shear coefficient of any cut is 12.7 pC/N in size, with the field along a, and the shear in a plane that contains the field. The hydrostatic coefficient, which is the polarisation that an equal pressure on all sides gives, is 0.0 pC/N in size. For a field along the polar axis, in whichever sense gives the larger result, the least of the three principal strain coefficients is −6.3 pC/N."]}, "run_times": {"this_property": ["r²SCAN+rVV10 finite-difference Γ-point phonons with their ground state (24 atoms, 48 k-points): 8.5 min on 16 vCPUs (AMD EPYC).", "r²SCAN DFPT permittivity and Born charges with their ground state (24 atoms, 48 k-points, 160-point k-mesh for the density and further k-points of its own for the field's response): 4.7 min on 16 vCPUs (AMD EPYC).", "r²SCAN+rVV10 single point with Berry-phase polarisation, 7 runs (24 atoms, 5×5×5 k-mesh): 1.9 to 5.1 min each on 4 vCPUs, summing to 24 min.", "Together these used 5.1 vCPU-hours."]}}